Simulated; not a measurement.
{"formula": "K4IrO4", "space_group": "C2/m", "property": "effective masses", "method": {"name": "r²SCAN without spin–orbit coupling or phonons, as the bare bands' conductivity masses, averaged over each edge's carriers at 300 K", "program": "The DFT code and BoltzTraP2 26.3.1", "known_error": "We have no test on magnets or on bands as narrow as its electrons' and holes', whose masses depend strongly on the functional, and whose real carriers often hop as small polarons."}, "notes": ["A carrier's mass is the harmonic mean over directions.", "The distance to the next band is the least at one k-point, among the states within 0.1 eV of the edge.", "The masses are averaged over magnetic domains.", "Spin–orbit coupling on its heavy atoms can change the masses markedly.", "The moments are held in their order, which a real crystal may have lost at 300 K. Another order, even of nearly the same energy, can halve or double a heavy mass.", "Values are capped at 50 mₑ. A heavier mass is only rough, and the interpolation's noise can make it far too light.", "The remaining notes are on the crystal's structure and ground state.", "With spin–orbit coupling a gap in r²SCAN is usually too narrow, so it needn't be nearer the real one than the gap without.", "The magnetic orders were compared without spin–orbit coupling, which is strong on Ir, and can change which is lowest.", "r²SCAN can choose the wrong magnetic order, or give one to a crystal that really has none."], "caution": "Some of these results are doubtful; see the notes after them.", "values": {"electron_mass_mₑ": 21, "electron_masses_by_direction_mₑ": {"at 22° from the normal to the ab plane": 12, "along b": 25, "at 22° from a": "over 50"}, "electron_density_of_states_mass_mₑ": 16, "effective_density_of_conduction_states_at_300_K_per_cm3": 1.6e+21, "distance_to_the_next_conduction_band_of_its_spin_eV": 0.0, "hole_mass_mₑ": 27, "hole_masses_by_direction_mₑ": {"at 2° from a": 15, "along b": 25, "at 2° from the normal to the ab plane": "over 50"}, "hole_density_of_states_mass_mₑ": 15, "effective_density_of_valence_states_at_300_K_per_cm3": 1.4e+21, "distance_to_the_next_valence_band_of_its_spin_eV": 0.52}, "structure": {"cell": {"a": 9.13, "b": 6.313, "c": 6.134, "beta": 105.58}, "sites": [["K", "4i", 0.192, 0, 0.586], ["K", "4i", 0.3783, 0, 0.1382], ["Ir", "2a", 0, 0, 0], ["O", "8j", 0.1102, 0.2137, 0.1993]], "relaxed_in": "r²SCAN", "starting_structure": "a calculated one from the Materials Project"}, "ground_state": {"method": "r²SCAN", "program": "dft", "energy_above_hull_meV_per_atom": 0, "magnetic_order": "antiferromagnetic"}, "notes_on_the_results": {"notes": ["Electrons: 11.8 mₑ at 22° from the normal to the ab plane, 25.2 along b and 55 at 22° from a, with a harmonic mean of 21.0. Their density-of-states mass, with all bands and valleys, is 16.0 mₑ. At the edge's own wavevector, the next band of its spin lies 0.07 eV higher. Among the states within 0.1 eV of the edge, that vertical distance falls to zero.", "Holes: 15.1 mₑ at 2° from a, 25.3 along b and 140 at 2° from the normal to the ab plane, with a harmonic mean of 26.6. Their density-of-states mass, with all bands and valleys, is 14.8 mₑ. At the edge's own wavevector, the next band of its spin lies 0.61 eV lower. Among the states within 0.1 eV of the edge, that vertical distance falls to about 0.52 eV.", "The gap of these bands, 1.07 eV, is well under HSE06's, 2.40, so their edges may be other states than the real ones, or have other shapes.", "The magnetic cell is twice as large as the crystal's primitive cell. That folds the bands, so the next band can be the same one, brought from another wavevector.", "The remaining notes are on the crystal's structure and ground state.", "Without a U, the gap in r²SCAN of a compound with moments on an open d shell can be several times too narrow."]}, "run_times": {"this_property": ["r²SCAN single point with band energies, 4 runs (18 atoms, 120 k-points, spin-polarised): from 32 s (bands at 85 k-points) to 60 s (bands at 320 k-points) on 16 vCPUs (AMD EPYC), summing to 3.4 min.", "BoltzTraP2, band interpolation and Boltzmann transport (18 atoms, 8 bands, 356 irreducible k-points): 4 s on 4 vCPUs (Intel Xeon).", "Together these used 54 vCPU-minutes."]}}